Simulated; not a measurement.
{"fragment": "N", "formula": "N", "covered_by": "(EtCp)*, 3 in the cell, or 1.9 a nm²", "abbreviations": {"EtCp": "ethylcyclopentadienyl, C7H9"}, "face": "Ir(111)", "about": "Part of a network of reactions for the thermal atomic layer deposition of Ir on itself. The slab was cut from the crystal at rev-vdW-DF2's lattice (a = 3.859 Å), and is 11.1 Å thick, with its lowest 67% of atoms held. In rev-vdW-DF2's tests of this slab with Cl, CO and an adatom, a finer k-mesh than the energies' moved an energy of adsorption by up to 0.02 eV (1.0%), a wider cell (where the site was the same) by 0.05 eV (2.3%), and more held layers by 0.06 eV (2.9%), where the percentages are of those energies' mean size.", "method": "Plane-wave PAW DFT in our DFT code. rev-vdW-DF2 made the structures and vibrations, from starts that learned potentials proposed, and r²SCAN+rVV10, optB88-vdW and RPBE are single points on those structures. optB88-vdW is close kin to rev-vdW-DF2, so their agreement shows little. RPBE has no dispersion, so it binds large fragments too weakly, to the slab and to each other. A star marks what is adsorbed. Energies are electronic, with no zero-point energy unless they say so. PET-MAD ran with D3 dispersion. The slab is Ir150, with its lowest 100 atoms held, in a cell of 1.61 nm² by 30 Å, with a dipole correction. Its k-mesh is 2×2 shifted for structures and 3×3 shifted for energies, which are extrapolated from a Gaussian smearing of 0.2 eV. Each energy had a search for lower electronic states. rev-vdW-DF2's also tested for a magnet, and the other methods have spin only where it found one. In a bond or a structure the slab's atoms are marked (s) and the layer's (l), and z is from the slab's highest atom under the layer alone. Atoms count as bonded within 1.22 times the sum of their covalent radii plus 0.1 Å, and hollows of different stacking aren't told apart. Wavenumbers are with the slab held still, so by the reduced mass the stretch of a bond to one of its atoms is too low, by up to about half where that atom is much the lighter. The layer is held still too, so the stretch of a heavy atom's bond to one of its light atoms can be several times too low. The layer's copies are spectators, and whatever the equation names is added to them. Every structure has that same count, which stay whole on the slab but are arranged anew, and its energy is taken against the layer alone, as its own search arranged it, which needn't be the lowest way. What is added can squeeze the spectators into the rest of a small cell, which can cost more than on a wide face at this coverage. Only a metal atom that is added, bare or in a complex, may bond to spectators, and not if one of its ligands is their like. Any other bond to one counts as another species, and so as another step. Whether such a layer would form, or last at a process's temperature, isn't tested here.", "the_layer_alone_in_rev-vdW-DF2": {"copies_by_their_bonds": {"C to 1 Ir (×5)": 3}}, "known_errors": ["Against 9 binding energies of H, O and small molecules on Ru, Rh and Ir, derived from measurements, the mean absolute error was 0.33 eV (29% of the mean size) in rev-vdW-DF2, 0.49 (43%) in r²SCAN+rVV10, 0.33 (29%) in optB88-vdW and 0.29 (25%) in RPBE. In rev-vdW-DF2, all of them were too strong. RPBE's error is mostly that of NH₃ and two alkanes, which it binds too weakly or not at all. In rev-vdW-DF2, 7 differences between them of over 0.2 eV (0.61 on average) were 25% off, and 100% had the right sign. So rev-vdW-DF2 missed our pass mark (0.2 eV and 25%, with differences under 50% off and 85% right in sign). Trends between faces are barely tested. No measured case had a halogen, a precursor or a large ligand, or was on Mo or a compound.", "That check is of clean faces. Among spectators only two values were checked, water's binding among O on Ru and CO's barrier to burning among O on Rh (with 0.44 of a layer, against the measured 0.5), and the mean absolute error was 0.18 eV (20% of the mean size) in rev-vdW-DF2, 0.33 (37%) in r²SCAN+rVV10, 0.18 (21%) in optB88-vdW and 0.27 (30%) in RPBE. These are too few for a pass.", "A lower arrangement may exist. A fragment that is no step's reactant has seldom had such a start.", "Of 161 random states and tops on covered faces, a search twice as long from another seed found one lower by over 0.1 eV for 29 (18%), by 1.12 eV at most, and only a higher one for 25. It found one for 1 of the 2 that had none.", "In 14 random cases with no spin in the narrower cells, VASP's r²SCAN+rVV10 gave the saddles' heights over their two ends within 0.008 eV of this program's on average (1.0% of their mean size), and 0.04 eV at worst."], "search": "The learned potential PET-MAD relaxed 73 starts, and then 32 changes to the lowest. Some were set aside, as a spectator broke up (9 starts); it bonded to a spectator (2 starts). Another learned potential relaxed the lowest again. DFT relaxed 4 of the proposed structures.", "reaction": "NH3(g) → N* + 1.5 H2(g)", "its_energy_eV": {"covered": {"rev-vdW-DF2": 0.61, "r²SCAN+rVV10": 0.66, "optB88-vdW": 0.62, "RPBE": 1.14, "range": "0.53 eV, 70% of their mean size (0.05 eV without RPBE)", "signs": "agree"}, "clean": {"rev-vdW-DF2": 0.49, "r²SCAN+rVV10": 0.52, "optB88-vdW": 0.51, "RPBE": 0.91}}, "rise_from_the_clean_face_eV": {"rev-vdW-DF2": 0.12, "r²SCAN+rVV10": 0.13, "optB88-vdW": 0.1, "RPBE": 0.23, "range": "0.13 eV, 90% of their mean size (0.03 eV without RPBE)", "signs": "agree"}, "in_rev-vdW-DF2": {"bonded": "N to 3 Ir", "bonded_on_the_clean_face": "N to 3 Ir", "bonds_to_the_slab_Å": {"N1–Ir(s)": [1.96, 1.96, 1.96]}, "bader_charge_e": -0.78, "work_function_eV": {"the_layer_alone": 3.85, "with_it": 3.96}, "wavenumbers_cm-1": "444 448 535", "to_the_nearest_spectators_Å": ["N1–H(l) 3.32", "N1–H(l) 3.33", "N1–H(l) 3.33"], "structure_Å": "N1 0.00 0.00 0.92; Ir(s) -1.40 -0.83 -0.18; Ir(s) 1.42 -0.79 -0.18; Ir(s) -0.03 1.62 -0.18; H(l) 1.58 -2.52 2.41; H(l) -2.97 -0.11 2.41; H(l) 1.39 2.63 2.41"}, "notes": ["Some of the clean face's values are from a cell of another width."], "run_times": ["a search for a fragment's layers with the learned potential PET-MAD (262 atoms): 4,219 s on 16 vCPUs (AMD EPYC).", "anneals by molecular dynamics, and relaxations with a learned potential, and not DFT (198 atoms): 129 s on one shared H100.", "relaxations with a learned potential, and not DFT, 2 runs (198 to 199 atoms): 2 s each on one shared H100.", "rev-vdW-DF2 relaxation of a slab in our DFT code, 9 runs (198 to 199 atoms): 288 to 540 s each on 16 vCPUs (AMD EPYC, Intel Xeon).", "a run of our DFT code that needed more memory, 3 runs (198 to 199 atoms): 235 to 375 s each on 16 vCPUs (AMD EPYC).", "rev-vdW-DF2 single point on a slab in our DFT code, with a search for lower electronic states, 3 runs (198 to 199 atoms): 757 to 1,034 s each on 32 vCPUs (AMD EPYC, Intel Xeon).", "a search for a fragment's poses with the learned potential PET-MAD (151 atoms): 72 s on 16 vCPUs (AMD EPYC).", "a search for a fragment's poses among spectators with the learned potential PET-MAD (199 atoms): 531 s on 16 vCPUs (AMD EPYC).", "r²SCAN+rVV10 single point on a slab in our DFT code, with a search for lower electronic states, 2 runs (198 to 199 atoms): 1,107 to 1,440 s each on 16 vCPUs (AMD EPYC, Intel Xeon).", "optB88-vdW single point on a slab in our DFT code, with a search for lower electronic states, 2 runs (198 to 199 atoms): 340 to 515 s each on 16 vCPUs (AMD EPYC, Intel Xeon).", "RPBE single point on a slab in our DFT code, with a search for lower electronic states, 2 runs (198 to 199 atoms): 180 to 311 s each on 16 vCPUs (AMD EPYC).", "rev-vdW-DF2 single point on a slab in our DFT code, with a search for lower electronic states (198 atoms): 130 s on 16 vCPUs (AMD EPYC).", "rev-vdW-DF2 force constants of an adsorbate by finite differences in our DFT code (199 atoms): 536 s on 16 vCPUs (AMD EPYC)."]}